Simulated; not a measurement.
{"formula": "SbSe", "space_group": "Imm2", "property": "Seebeck coefficient against doping and temperature", "of": {"carriers": "electrons"}, "method": {"name": "Boltzmann equation at a constant relaxation time, on r²SCAN's bands with spin–orbit coupling and without rVV10", "program": "The DFT code and BoltzTraP2 26.3.1", "known_error": "In our tests on six undoped semimetals at 300 K, it had the wrong sign in four, and missed the measured coefficients by 9 to 177 μV/K. In later tests with the DFT code on ScAs and WSi₂, whose bands overlap by over 1 eV, it had the right signs, and missed their small coefficients by up to 7 μV/K. In our tests on 18 doped crystals with gaps under 1 eV in r²SCAN, it missed 76 measured coefficients by 24 μV/K in the median, and nine in ten by under 100."}, "notes": ["BoltzTraP2 interpolated the bands from 779 k-points that symmetry leaves distinct, and misses further points near the edges by about 2 meV.", "Each mass is that of one parabolic band with as many electrons and the same conductivity or Seebeck coefficient. Those are of the electrons alone, and count the undoped crystal's own among them.", "While one sign of carrier conducts, the coefficient depends on how the relaxation time changes with energy, and not on its length. The second set of values has scattering in proportion to the density of states, which in doped crystals missed measurements by more, nearly always falling short, and sometimes had the wrong sign. Among undoped semimetals it had the measured sign in CoSi, NbP, NbAs, TaAs and ScAs, but on r²SCAN's bands not in Fe₂VAl.", "Doping only moves the Fermi level in the static crystal's bands, which is crude at 10²¹ per cm³. Phonon drag and polarons are left out, and whether the crystal can be so doped or so heated isn't calculated."], "caution": "Some of these results are doubtful; see the notes after them.", "structure": {"cell": {"a": 3.934, "b": 14.348, "c": 4.164}, "sites": [["Sb", "4d", 0, 0.103, 0], ["Se", "4d", 0, 0.3623, 0.0863]], "relaxed_in": "r²SCAN+rVV10", "starting_structure": "a calculated one from the Alexandria database"}, "values": {"net_doping_per_cm3": [1e+18, 1e+19, 1e+20, 1e+21], "seebeck_coefficient_microvolt_per_K": {"300 K": [33, -1, -102, -31], "600 K": [1, -18, -134, -61], "900 K": [-20, -29, -105, -88]}, "seebeck_coefficient_with_scattering_by_density_of_states_microvolt_per_K": {"300 K": [-35, -45, -34, -13], "600 K": [-24, -30, -59, -25], "900 K": [-29, -32, -56, -39]}, "seebeck_coefficient_by_axis_microvolt_per_K": {"a": {"300 K": [19, -23, -132, -29], "600 K": [-35, -57, -172, -56], "900 K": [-56, -66, -138, -81]}, "b": {"300 K": [90, 72, -34, -10], "600 K": [124, 117, 22, -25], "900 K": [152, 149, 106, -36]}, "c": {"300 K": [25, -7, -78, -37], "600 K": [6, -8, -102, -73], "900 K": [-8, -16, -83, -106]}}, "conductivity_over_relaxation_time_1e18_per_ohm_m_s": {"300 K": [4.1, 4.0, 11, 130], "600 K": [10, 10, 15, 120], "900 K": [20, 20, 23, 120]}, "conductivity_over_relaxation_time_by_axis_1e18_per_ohm_m_s": {"a": {"300 K": [4.4, 4.5, 17, 270], "600 K": [14, 14, 25, 250], "900 K": [32, 33, 41, 240]}, "b": {"300 K": [2.1, 1.9, 2.2, 5.8], "600 K": [3.5, 3.3, 2.6, 5.6], "900 K": [5.4, 5.3, 4.2, 5.4]}, "c": {"300 K": [5.7, 5.7, 15, 100], "600 K": [12, 12, 17, 110], "900 K": [21, 21, 24, 110]}}, "undoped_seebeck_coefficient_microvolt_per_K": {"300 K": 37, "600 K": 3, "900 K": -19}, "undoped_seebeck_coefficient_with_scattering_by_density_of_states_microvolt_per_K": {"300 K": -34, "600 K": -23, "900 K": -29}, "undoped_seebeck_coefficient_by_axis_microvolt_per_K": {"a": {"300 K": 23, "600 K": -32, "900 K": -55}, "b": {"300 K": 91, "600 K": 125, "900 K": 152}, "c": {"300 K": 28, "600 K": 8, "900 K": -7}}, "undoped_conductivity_over_relaxation_time_1e18_per_ohm_m_s": {"300 K": 4.1, "600 K": 10, "900 K": 20}, "undoped_conductivity_over_relaxation_time_by_axis_1e18_per_ohm_m_s": {"a": {"300 K": 4.4, "600 K": 14, "900 K": 32}, "b": {"300 K": 2.1, "600 K": 3.5, "900 K": 5.5}, "c": {"300 K": 5.7, "600 K": 12, "900 K": 21}}, "undoped_carriers_of_each_sign_per_cm3": {"300 K": 1.8e+19, "600 K": 4.4e+19, "900 K": 8.7e+19}, "fermi_level_above_the_conduction_band_bottom_eV": {"300 K": [0.06, 0.07, 0.16, 0.44], "600 K": [0.07, 0.08, 0.14, 0.43], "900 K": [0.08, 0.08, 0.13, 0.41]}, "conductivity_mass_in_electron_masses": {"300 K": [0.24, 0.24, 0.25, 0.22], "600 K": [0.24, 0.24, 0.23, 0.23], "900 K": [0.23, 0.23, 0.23, 0.24]}, "seebeck_mass_in_electron_masses": {"300 K": [0.46, 0.47, 0.82, 1.0], "600 K": [0.79, 0.8, 0.94, 1.0], "900 K": [0.97, 0.97, 1.0, 1.0]}, "highest_power_factor_over_relaxation_time_1e10_W_per_m_K2_s": {"300 K": 22, "600 K": 61, "900 K": 98}, "doping_at_that_power_factor_per_cm3": {"300 K": 3e+20, "600 K": 4e+20, "900 K": 6e+20}, "seebeck_coefficient_at_that_power_factor_microvolt_per_K": {"300 K": -74, "600 K": -110, "900 K": -114}, "with_a_coefficient_of_at_least_100_microvolt_per_K": {"highest_power_factor_over_relaxation_time_1e10_W_per_m_K2_s": {"300 K": 15}, "doping_at_that_power_factor_per_cm3": {"300 K": 1e+20}, "seebeck_coefficient_at_that_power_factor_microvolt_per_K": {"300 K": -100}}, "overlap_of_these_bands_eV": 0.07}, "ground_state": {"method": "r²SCAN+rVV10", "program": "dft", "energy_above_hull_meV_per_atom": 93, "magnetic_order": "none"}, "notes_on_the_results": {"notes": ["The undoped crystal's own electrons and holes change the coefficient by 10 μV/K or more up to 10¹⁹ per cm³ at 300 K, up to 10²⁰ at 600 K and up to 10²⁰ at 900 K, and the second set's often at heavier doping and lower temperature too. Those values, of which some even have their sign reversed, hang on the overlap, and on giving electrons and holes the same relaxation time. r²SCAN can close a real gap. HSE06 gives these bands a gap of 0.02 eV.", "The bands have an overlap of 0.07 eV, against an overlap of 0.08 eV without spin–orbit coupling. A narrow gap or an overlap can change much with the method, and these results with it.", "Within 0.3 eV of their bottom, the conduction bands have minima at a point near k = (0.48, 0.46, 0) (4 valleys, in one spin–orbit branch), at a point near k = (0.04, 0.01, 0.53) (2 valleys, in one spin–orbit branch, 0.18 eV higher) and at a point near k = (0.05, 0.49, 0.5) (4 valleys, in one spin–orbit branch, 0.23 eV higher). Here k is in the reciprocal axes of the conventional cell. Valleys with a barrier of under 15 meV between them count as one. Where the coupling parts the spins, a valley that is named for a point may lie beside it.", "If the real crystal has a gap, even HSE06 may leave it too narrow or closed, since the structure was relaxed without one, which can move the bonds that set it.", "The undoped values hang on the overlap, and the coefficient above all on the assumption that electrons and holes have the same relaxation time. At 300 and 600 K the two sets disagree even in its sign, so the bands alone don't settle it.", "The values without an axis are for grains of all orientations side by side. It can conduct under 5% as well along b as it does at best, so the coefficient there is of little use, and a few carriers of the other sign can set it.", "The highest power factor is sought among the dopings of 10¹⁷ to 10²¹ per cm³ that give the coefficient the carriers' own sign, and leave the Fermi level within 0.5 eV of the overlap. At 300 K its coefficient is under 100 μV/K in size, so the carriers' own conduction of heat would leave a poor thermoelectric.", "The remaining notes are on the crystal's structure and ground state.", "Another structure of this formula, one built by analogy with a form of BiSe, in space group P-3m1, whose strongest bonds, judged by their lengths, form layers, lies 71 meV per atom below the crystal.", "The ground state's bands, in r²SCAN+rVV10, touch or overlap only slightly, and that functional can close a real gap."]}, "run_times": {"this_property": ["r²SCAN single point, 2 runs (4 atoms): 9 s (72 k-points) and 67 s (1,944 k-points) on 4 vCPUs (Intel Xeon).", "r²SCAN single point with band energies, 3 runs (4 atoms, 392 k-points): from 15 s (bands at 15 k-points) to 59 s (bands at 327 k-points) on 4 vCPUs (Intel Xeon), summing to 1.7 min.", "r²SCAN single point with band energies (4 atoms, 392 k-points, bands at 1,009 k-points): 29 s on 16 vCPUs (Intel Xeon).", "r²SCAN+SOC single point with band energies, 4 runs (4 atoms, 480 k-points): from 9 s (bands at 65 k-points) to 66 s (bands at 220 k-points) on 16 vCPUs, summing to 2.5 min.", "BoltzTraP2, band interpolation and Boltzmann transport (4 atoms, 10 bands, 779 irreducible k-points): 37 s on 4 vCPUs (AMD EPYC).", "BoltzTraP2, band interpolation and search for valleys (4 atoms, 10 bands, 779 irreducible k-points): 34 s on 4 vCPUs (AMD EPYC).", "Together these used 64 vCPU-minutes."]}}